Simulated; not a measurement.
{"formula": "AgPtAsS2", "space_group": "Cmc2_1", "property": "Seebeck coefficient against doping and temperature", "of": {"carriers": "electrons"}, "method": {"name": "Boltzmann equation at a constant relaxation time, on r²SCAN's bands with spin–orbit coupling", "program": "The DFT code and BoltzTraP2 26.3.1", "known_error": "In our tests on 18 doped crystals with gaps under 1 eV in r²SCAN, it missed 76 measured coefficients by 24 μV/K in the median, and nine in ten by under 100. Our checks add no k-points between the lines that a note describes, so a value can occasionally be off by several times what they show, above all where many bands cross near an edge, as in a supercell."}, "notes": ["The undoped values hang on the gap, and the coefficient above all on the assumption that electrons and holes have the same relaxation time.", "Each mass is that of one parabolic band with as many electrons and the same conductivity or Seebeck coefficient. Those are of the electrons alone, and count the undoped crystal's own among them.", "The values without an axis are for grains of all orientations side by side.", "While one sign of carrier conducts, the coefficient depends on how the relaxation time changes with energy, and not on its length. The second set of values has scattering in proportion to the density of states, which in doped crystals missed measurements by more, nearly always falling short, and sometimes had the wrong sign.", "Doping only moves the Fermi level in the static crystal's bands, which is crude at 10²¹ per cm³. Phonon drag and polarons are left out, and whether the crystal can be so doped or so heated isn't calculated.", "The remaining notes are on the crystal's structure and ground state.", "r²SCAN puts Cu's and Ag's filled d levels too high, so such a compound's gap is typically 0.6 to 1.1 eV too narrow, and can close."], "caution": "Some of these results are doubtful; see the notes after them.", "values": {"net_doping_per_cm3": [1e+18, 1e+19, 1e+20, 1e+21], "seebeck_coefficient_microvolt_per_K": {"300 K": [-404, -250, -119, -53], "600 K": [-129, -266, -216, -98], "900 K": [-104, -140, -246, -134]}, "seebeck_coefficient_with_scattering_by_density_of_states_microvolt_per_K": {"300 K": [-333, -171, -29, 1], "600 K": [-42, -148, -95, -9], "900 K": [-6, -27, -109, -32]}, "seebeck_coefficient_by_axis_microvolt_per_K": {"a": {"300 K": [-385, -252, -124, -58], "600 K": [-38, -221, -224, -105], "900 K": [-47, -86, -241, -141]}, "b": {"300 K": [-408, -252, -126, -54], "600 K": [-153, -282, -222, -97], "900 K": [-125, -159, -252, -130]}, "c": {"300 K": [-418, -246, -110, -46], "600 K": [-252, -309, -203, -88], "900 K": [-181, -207, -248, -126]}}, "conductivity_over_relaxation_time_1e18_per_ohm_m_s": {"300 K": [0.086, 0.8, 7.1, 44], "600 K": [0.64, 0.92, 5.8, 39], "900 K": [2.4, 2.5, 5.2, 34]}, "conductivity_over_relaxation_time_by_axis_1e18_per_ohm_m_s": {"a": {"300 K": [0.095, 0.86, 7.9, 54], "600 K": [0.89, 1.1, 6.7, 49], "900 K": [3.4, 3.4, 6.4, 43]}, "b": {"300 K": [0.063, 0.58, 5.3, 36], "600 K": [0.47, 0.69, 4.5, 32], "900 K": [1.8, 1.9, 4.1, 27]}, "c": {"300 K": [0.1, 0.95, 8.2, 42], "600 K": [0.57, 0.95, 6.3, 37], "900 K": [2.0, 2.2, 5.2, 32]}}, "undoped_seebeck_coefficient_microvolt_per_K": {"300 K": -132, "600 K": -103, "900 K": -100}, "undoped_seebeck_coefficient_with_scattering_by_density_of_states_microvolt_per_K": {"300 K": -135, "600 K": -24, "900 K": -4}, "undoped_seebeck_coefficient_by_axis_microvolt_per_K": {"a": {"300 K": 17, "600 K": -10, "900 K": -43}, "b": {"300 K": -151, "600 K": -128, "900 K": -121}, "c": {"300 K": -342, "600 K": -236, "900 K": -177}}, "undoped_conductivity_over_relaxation_time_1e18_per_ohm_m_s": {"300 K": 0.029, "600 K": 0.63, "900 K": 2.4}, "undoped_conductivity_over_relaxation_time_by_axis_1e18_per_ohm_m_s": {"a": {"300 K": 0.04, "600 K": 0.89, "900 K": 3.4}, "b": {"300 K": 0.02, "600 K": 0.46, "900 K": 1.8}, "c": {"300 K": 0.026, "600 K": 0.54, "900 K": 2.0}}, "undoped_carriers_of_each_sign_per_cm3": {"300 K": 2.2e+17, "600 K": 5.9e+18, "900 K": 3e+19}, "fermi_level_above_the_conduction_band_bottom_eV": {"300 K": [-0.06, 0.01, 0.1, 0.27], "600 K": [-0.1, -0.07, 0.06, 0.25], "900 K": [-0.11, -0.1, -0.01, 0.21]}, "conductivity_mass_in_electron_masses": {"300 K": [0.35, 0.35, 0.4, 0.65], "600 K": [0.44, 0.44, 0.48, 0.72], "900 K": [0.59, 0.59, 0.61, 0.82]}, "seebeck_mass_in_electron_masses": {"300 K": [0.65, 0.68, 0.96, 1.8], "600 K": [1.0, 1.0, 1.2, 1.8], "900 K": [1.4, 1.4, 1.4, 1.7]}, "highest_power_factor_over_relaxation_time_1e10_W_per_m_K2_s": {"300 K": 13, "600 K": 39, "900 K": 62}, "doping_at_that_power_factor_per_cm3": {"300 K": 5e+20, "600 K": 6e+20, "900 K": 8e+20}, "seebeck_coefficient_at_that_power_factor_microvolt_per_K": {"300 K": -70, "600 K": -118, "900 K": -147}, "with_a_coefficient_of_at_least_100_microvolt_per_K": {"highest_power_factor_over_relaxation_time_1e10_W_per_m_K2_s": {"300 K": 12}, "doping_at_that_power_factor_per_cm3": {"300 K": 2e+20}, "seebeck_coefficient_at_that_power_factor_microvolt_per_K": {"300 K": -101}}, "gap_of_these_bands_eV": 0.21}, "structure": {"cell": {"a": 3.789, "b": 17.255, "c": 5.93}, "sites": [["Ag", "4a", 0, 0.0373, 0], ["Pt", "4a", 0, 0.316, 0.0099], ["As", "4a", 0, 0.2676, 0.4019], ["S", "4a", 0, 0.0989, 0.6107], ["S", "4a", 0, 0.3695, 0.6374]], "relaxed_in": "r²SCAN", "starting_structure": "a calculated one, made by putting other elements into a structure from the Materials Project or the Crystallography Open Database and relaxing it with the learned potential PET-OMat"}, "ground_state": {"method": "r²SCAN", "program": "dft", "energy_above_hull_meV_per_atom": 0, "magnetic_order": "none"}, "notes_on_the_results": {"notes": ["The undoped crystal's own electrons and holes change the coefficient by 10 μV/K or more up to 10¹⁸ per cm³ at 300 K, up to 10¹⁹ at 600 K and up to 10²⁰ at 900 K, and the second set's often at heavier doping and lower temperature too. Those values hang on the gap, and on giving electrons and holes the same relaxation time. r²SCAN usually makes a gap too narrow. HSE06 gives these bands a gap of 0.69 eV.", "The bands have a gap of 0.21 eV, against a gap of 0.24 eV without spin–orbit coupling.", "Within 0.3 eV of their bottom, the conduction bands have minima at a point near k = (0.34, 0.01, 0.4) (4 valleys, in one spin–orbit branch), at a point near k = (0, 1, 0.38) (2 valleys, 0.07 eV higher), at a point near k = (0.34, 0.01, 0.4) (4 valleys, in one spin–orbit branch, 0.11 eV higher), at a point near k = (0.32, 0.99, 0) (2 valleys, in one spin–orbit branch, 0.15 eV higher) and further off at other points. Here k is in the reciprocal axes of the conventional cell. Valleys with a barrier of under 15 meV between them count as one. Where the coupling parts the spins, a valley that is named for a point may lie beside it. Where two bands cross, the interpolation can make the crossing look like a valley.", "The sums count the calculated bands' states within 1.2 eV of the band edges, with BoltzTraP2's limit on the Fermi function's argument (fd._FD_XMAX) set to 60. For the second set, our script finds the mean squared velocity at each energy in bins of 0.005 meV, on up to eight randomly shifted k-meshes.", "BoltzTraP2 interpolated the bands from 1,030 k-points that symmetry leaves distinct, and misses further points near the edges by about 1 meV. The crystal's lattice planes lie up to 8.6 Å apart, so each k-point near a band edge was put on a line of 16 across the zone, at right angles to those planes. As a check, the sums were repeated with lines of half as many, and with a Fourier series that is smoother from one line to the next, and on a coarser mesh of the interpolated bands, each time with other random shifts. That changes the given tables of Seebeck coefficients and conductivities by 2% or less, with a coefficient's size taken as at least 86 μV/K and at most 500.", "The highest power factor is sought among the dopings of 10¹⁷ to 10²¹ per cm³ that give the coefficient the carriers' own sign, and leave the Fermi level within 0.5 eV of the gap. At 300 K its coefficient is under 100 μV/K in size, so the carriers' own conduction of heat would leave a poor thermoelectric."]}, "run_times": {"this_property": ["r²SCAN+SOC single point with band energies, 4 runs (10 atoms, 135 k-points): from 14 s (bands at 4 k-points) to 53 s (bands at 176 k-points) on 16 vCPUs (AMD EPYC), summing to 2.2 min.", "r²SCAN+SOC single point with band energies, 3 runs (10 atoms, 135 k-points, bands at 239 k-points): 81 s to 3.8 min each on 16 vCPUs (Intel Xeon), summing to 6.9 min.", "BoltzTraP2, band interpolation and Boltzmann transport, 4 runs (10 atoms, 14 bands): from 48 s to 99 s (both of those: 1,030 irreducible k-points) on 4 vCPUs (Intel Xeon), summing to 4.9 min.", "BoltzTraP2, band interpolation and search for valleys (10 atoms, 14 bands, 319 irreducible k-points): 12 s on 4 vCPUs (AMD EPYC).", "Together these used 2.8 vCPU-hours."]}}